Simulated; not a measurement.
{"formula": "KEuVO4", "space_group": "Cmcm", "property": "effective masses", "method": {"name": "r²SCAN without spin–orbit coupling or phonons, as the bare bands' conductivity masses, averaged over each edge's carriers at 300 K", "program": "The DFT code and BoltzTraP2 26.3.1", "known_error": "Our tests don't cover masses that fail their checks, or that are from a gap under 0.1 eV."}, "notes": ["Carrier masses, by BoltzTraP2 on the DFT code's bands in r²SCAN without spin–orbit coupling, whose gap is 0.05 eV. They are averaged over the carriers in all of a band edge's valleys at 300 K, with one relaxation time. Below, k is in the reciprocal axes of the conventional cell. The figures in these notes are only a guide, and aren't given as values.", "r²SCAN puts europium's filled 4f states too high, so the holes here may be theirs where a real crystal's aren't.", "The remaining notes are on the crystal's structure and ground state.", "r²SCAN can make the volume of a compound of divalent Eu 5% too small.", "r²SCAN puts europium's filled 4f states too high, so the real gap may be much wider than r²SCAN's.", "r²SCAN can choose the wrong magnetic order, or give one to a crystal that really has none."], "caution": "Some of these results are doubtful; see the notes after them.", "values": {"electron_mass_mₑ": null, "hole_mass_mₑ": null}, "structure": {"cell": {"a": 5.922, "b": 9.813, "c": 7.727}, "sites": [["K", "4c", 0, 0.3145, 0.25], ["Eu", "4a", 0, 0, 0], ["V", "4c", 0, 0.6565, 0.25], ["O", "8f", 0, 0.2389, 0.5747], ["O", "8g", 0.2417, 0.5524, 0.25]], "relaxed_in": "r²SCAN", "starting_structure": "a calculated one from the Open Quantum Materials Database"}, "ground_state": {"method": "r²SCAN", "program": "dft", "energy_above_hull_meV_per_atom": 42, "magnetic_order": "ferromagnetic"}, "notes_on_the_results": {"notes": ["Electrons, whose edge lies at Γ: 0.77 mₑ along a, 0.85 along b and 1.98 along c, with a harmonic mean of 1.01. Their density-of-states mass, that of one band with both spins which would hold as many carriers as all their valleys do, is 0.61 mₑ. At the edge's own wavevector, the next band of its spin lies 0.23 eV higher. Among the states within 0.1 eV of the edge, that vertical distance falls to about 0.16 eV. The other spin's edge lies about 0.43 eV higher.", "Holes, whose edge lies at the zone-boundary point k = (0.5, 0.5, 0): 13.0 mₑ along b, 21.1 along a and 34.1 along c, with a harmonic mean of 19.6. Their density-of-states mass, that of one band with both spins which would hold as many carriers as all their valleys do, is 17.8 mₑ. At the edge's own wavevector, the next band of its spin lies 0.03 eV lower. Among the states within 0.1 eV of the edge, that vertical distance falls to zero. The other spin's edge lies about 3.79 eV lower.", "With a gap under 0.1 eV the masses are unsure, since a slight error in the levels could close it, or change a light mass greatly.", "The remaining notes are on the crystal's structure and ground state.", "The crystal lies 42 meV per atom above another structure of this formula, one built by analogy with a form of KSrVO₄, in space group P2_12_12_1."]}, "run_times": {"this_property": ["r²SCAN single point with band energies, 5 runs (14 atoms, 480 k-points, spin-polarised): from 27 s (bands at 52 k-points) to 74 s (bands at 243 k-points) on 16 vCPUs, summing to 3.5 min.", "BoltzTraP2, band interpolation and Boltzmann transport (14 atoms, 18 bands, 349 irreducible k-points): 9 s on 4 vCPUs (AMD EPYC).", "Together these used 56 vCPU-minutes."]}}